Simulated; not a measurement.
{"formula": "CaLa4Y3Se8", "space_group": "R-3m", "property": "optical response and colour of a metal", "method": {"name": "r²SCAN+rVV10", "program": "dft", "known_error": "In our tests on 21 metals, its reflectance near 633 nm missed the measured one by 4 percentage points in the median, but by 19 to 28 in copper, TiN and AuAl₂, and in an earlier test by 38 in VN."}, "notes": ["The spectrum is that of independent particles, without local fields or spin–orbit coupling. The free electrons' damping isn't calculated, but taken as 0.1 eV. The transitions between bands are smeared by 0.1 eV, and their lifetimes, which would smooth peaks and dips, are left out.", "A reflectance is a flat surface's at normal incidence, and the colour is that of its mirror reflection in daylight. They and ε are means over polarisations. The film is free-standing and has that mean ε, and the sunlight is AM1.5G. The sphere is far smaller than the wavelength, and a value for a range is a mean over photon energy. The dip is the lowest clear local minimum from 390 to 750 nm, and its place is only rough.", "r²SCAN+rVV10 misplaces the f levels of La, so the transitions from or to them are unreliable.", "The lowest plasmon is taken as the first energy at which ε₁ rises through zero with an ε₂ under 2, or under 5 if that zero is sharp. The strongest peak of energy loss can lie far higher. Over 8 eV ε₁ often grazes zero, so the plasmon can be many eV wide, and another zero could have counted. Its energy hasn't been tested against measurement."], "structure": {"cell": {"a": 8.32, "c": 20.806}, "sites": [["Ca", "3a", 0, 0, 0], ["La", "3b", 0, 0, 0.5], ["La", "9d", 0.5, 0, 0.5], ["Y", "9e", 0.5, 0, 0], ["Se", "6c", 0, 0, 0.2565], ["Se", "18h", 0.1661, 0.8339, 0.5897]], "relaxed_in": "r²SCAN+rVV10", "starting_structure": "a calculated one from the Alexandria database"}, "values": {"unscreened_plasma_energy_of_free_electrons_eV": 4.44, "least_unscreened_plasma_energy_over_polarisations_eV": 4.37, "polarisation_of_plasmon_and_onset": "none, as they are those of the mean ε", "lowest_plasmon_eV": 11.5, "interband_onset_eV": null, "reflectance_percent": {"450 nm": 10, "550 nm": 30, "633 nm": 39, "650 nm": 44}, "permittivity_at_633_nm": {"ε1": -1.4, "ε2": 3.1}, "dip_in_reflectance": {"wavelength_nm": 420, "reflectance_percent": 7}, "interband_ε2": {"0.5 eV": 28, "0.75 eV": 6.9, "1 eV": 3.1, "1.25 eV": 2.1, "1.5 eV": 1.7, "2 eV": 3.0, "3 eV": 1.2, "5 eV": 6.5}, "plasmonic_quality_−ε1/ε2_at_633_nm": 0.46, "colour_CIELAB": {"L*": 61, "a*": 0, "b*": 35, "C*": 35}, "sunlight_absorbed_by_an_opaque_piece_percent": 42, "daylight_through_a_10_nm_film_percent": 72, "width_of_hyperbolic_range_eV": 0.0, "absorption_of_a_small_sphere_in_water_um2_per_um3": {"400 to 700 nm": 35, "700 to 1350 nm": 19}, "mean_interband_ε2_from_800_to_2500_nm": 5.7}, "ground_state": {"method": "r²SCAN+rVV10", "program": "dft", "energy_above_hull_meV_per_atom": 14, "magnetic_order": "none"}, "notes_on_the_results": {"notes": ["The free electrons' plasma energy is 4.44 eV (4.4 across c and 4.6 along c). The mean ε₁ first rises through zero at 2.49 eV, but with an ε₂ of 2.4 that is too damped to count as a plasmon. With such a loss a zero counts only if its width is under a fifth of its energy, and this one's width is 1.48 eV. The lowest zero that is sharp, or has little loss, is the plasmon at 11.50 eV.", "Up to 8 eV, the mean ε₂ of the transitions between bands has local peaks of 3.1 at 2.1 eV and 8.5 at 5.9 eV. It is already over 1 at 0.3 eV, the lowest energy that is looked at, so no onset is given. A clear window, in which it stays under 1 just above the plasmon, is looked for only where the plasmon lies under 5 eV.", "At 633 nm, depending on the polarisation, it reflects 37% across c and 44% along c, a contrast of 7 points.", "Between 0.5 and 5 eV, a small sphere of it in water absorbs with its most prominent peak at 1.77 eV, where its cross-section for each volume is 80 μm² per μm³ and ε is −3.7 + 1.7i for the polarisation that absorbs most. The sphere's plasmon needs ε₁ near −3.5 and a small ε₂.", "From 2.23 eV to 2.56 eV, ε₁ is negative for one polarisation and positive for another, and that is the widest of several such stretches. But to count as hyperbolic it has to be larger in size than ε₂ in both, and no such range is 0.05 eV wide. Within that stretch it comes nearest at 2.43 eV, where ε is −0.51 + 2.7i across c and 0.45 + 2.3i along c."]}, "run_times": {"this_property": ["r²SCAN+rVV10 single point with independent-particle optics (16 atoms, 196 k-points, 292 bands, k·p interpolation between the k-points): 63 s on 16 vCPUs (AMD EPYC)."]}}